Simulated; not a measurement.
{"formula": "Nb2Rh3Pt", "space_group": "Cmmm", "property": "orbital make-up of the electronic states", "method": {"name": "r²SCAN, with Löwdin's projections of the states", "program": "our DFT code", "known_error": "In our tests on 61 crystals, our DFT code and VASP agreed within 0.05 eV on a centre and 1 point on a share nine times in ten, but another choice of orbitals often changes a share by 10 to 60% of itself, and typically moves a centre by 0.1 eV, or by 0.3 for an early metal's d and 0.7 for a metal's p."}, "notes": ["Our DFT code projects the states on free atoms' orbitals, made orthogonal by Löwdin's method, and our own script averages over energy, so counts and shares are approximate.", "A shell's centre is the mean energy of the middle 80% of its filled states, over all its element's atoms, and its marks are the means around their 10% and 90% points. Its count includes its share of the bonds, so a formally empty shell has one too.", "Energies are from the Fermi level, and states are counted down to −12 eV, or −17 for Nb 4d. A shell may have gaps between its marks, so its centre is a mean and needn't be a level. Weight in a distant band can pull a mark far out, and the centre too.", "Densities of states are of both spins, and are converged to about 5%, except beside narrow peaks and in dips. Those at the Fermi level are averaged over about 0.1 eV, so beside a steep edge they take in its tail.", "The rest of the states lies in shells that aren't named, such as most elements' outer s, or in no orbital, as between the atoms. Most metals' empty p shells aren't projected on, so their neighbours' counts and shares take in part of that weight.", "These states are calculated without spin–orbit coupling, which would split Pt 5d."], "structure": {"cell": {"a": 3.946, "b": 12.05, "c": 3.823}, "sites": [["Nb", "4i", 0, 0.3413, 0], ["Rh", "2c", 0.5, 0, 0.5], ["Rh", "4j", 0, 0.1673, 0.5], ["Pt", "2a", 0, 0, 0]], "relaxed_in": "r²SCAN", "starting_structure": "a calculated one from the Alexandria database"}, "values": {"filled_shells": {"Nb 4d": {"electrons_per_atom": 4.0, "centre_eV": -3.27, "lower_mark_eV": -5.8, "upper_mark_eV": -0.7}, "Rh 4d": {"electrons_per_atom": 8.2, "centre_eV": -3.21, "lower_mark_eV": -5.5, "upper_mark_eV": -1.3}, "Pt 5d": {"electrons_per_atom": 8.8, "centre_eV": -4.4, "lower_mark_eV": -6.0, "upper_mark_eV": -1.8}}, "states_at_the_fermi_level_per_eV_per_atom": 0.77, "mean_states_per_eV_per_atom_in_ranges_from_the_fermi_level": {"−1.5 to 0 eV": 0.67, "−0.3 to 0 eV": 0.67, "0 to 0.3 eV": 0.9, "0 to 1.5 eV": 0.95}, "shares_at_the_fermi_level_percent": {"Nb 4d": 50, "Rh 4d": 36, "Pt 5d": 6, "the rest": 8}, "states_at_the_fermi_level_per_eV_per_atom_of_its_element": {"Nb 4d": 1.15, "Rh 4d": 0.55, "Pt 5d": 0.28}}, "ground_state": {"method": "r²SCAN", "program": "our DFT code", "energy_above_hull_meV_per_atom": 50, "magnetic_order": "none"}, "notes_on_the_results": {"notes": ["Within 1.5 eV of the Fermi level the density of states, per eV and atom and averaged over about 0.1 eV, is highest (1.28) at +0.90 eV. Within 1.5 eV of the Fermi level it is lowest (0.37) at −0.45 eV."]}, "run_times": {"this_property": ["Our DFT code, r²SCAN single point with density of states (6 atoms, 900 k-points, 5,508-point k-mesh for the density of states): 26 s on 16 vCPUs (AMD EPYC)."]}}